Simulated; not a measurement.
{"formula": "PtCu4Ga", "space_group": "P-3m1", "property": "Bader charges", "method": {"name": "r²SCAN, with Bader's analysis of the density", "program": "our DFT code", "known_error": "In our tests on over 100 crystals, our DFT code's and VASP's mean charges of an element differed by 0.01 e in the median, and by about 0.3 e at most, in perchlorates, where our DFT code's match a calculation with all the electrons."}, "notes": ["Sites are numbered by element in the order of the structure's list, and are given only where an element's atoms differ by 0.05 e or more.", "A Bader charge is not an oxidation state: in a salt it's usually smaller, and in an alloy it also counts how the atoms share the space.", "Our own script averages the atoms' charges, and gives any maximum of the density on a bond between two like atoms of a non-metal or metalloid to those atoms.", "Electrons between the atoms, as in an electride, count as an atom's unless the density has a maximum there.", "The values leave out spin–orbit coupling."], "structure": {"cell": {"a": 4.163, "c": 5.057}, "sites": [["Pt", "1a", 0, 0, 0], ["Cu", "2d", "1/3", "2/3", 0.1996], ["Cu", "2d", "1/3", "2/3", 0.6969], ["Ga", "1b", 0, 0, 0.5]], "relaxed_in": "r²SCAN", "starting_structure": "a calculated one from the Alexandria database"}, "values": {"mean_charges_e": {"Pt": -0.86, "Cu": 0.1, "Ga": 0.47}, "charges_of_unlike_sites_e": {"Cu1": 0.14, "Cu2": 0.05}, "mean_basin_volumes_Å3": {"Pt": 18.3, "Cu": 11.4, "Ga": 12.1}}, "ground_state": {"method": "r²SCAN", "program": "our DFT code", "energy_above_hull_meV_per_atom": 68, "magnetic_order": "none"}, "run_times": {"this_property": ["Our DFT code, r²SCAN single point with Bader charges (6 atoms, 1,152 k-points): 22 s on 4 vCPUs (AMD EPYC)."]}}